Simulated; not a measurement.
{"formula": "Ca2PdAu", "space_group": "P4/mmm", "property": "Mössbauer parameters", "of": {"nucleus": "197Au"}, "method": {"name": "r²SCAN", "program": "dft", "known_error": "Those of linear gold(I) were 11 to 38% too small, and those of square-planar gold(III) up to 1.9 mm/s off, most of all where the measured one is near zero."}, "notes": ["Spin–orbit coupling is left out, which can move the gradients at and beside Au. In our tests it moved some heavy elements' by next to nothing, and Bi's in Bi₂Se₃ by over half.", "The line was fitted to shifts from −1.47 to +2.45 mm/s, so one outside that range may be further off."], "caution": "The crystal's structure or ground state is in some doubt; see the notes after the results.", "structure": {"cell": {"a": 3.57, "c": 7.069}, "sites": [["Ca", "2g", 0, 0, 0.2427], ["Pd", "1c", 0.5, 0.5, 0], ["Au", "1d", 0.5, 0.5, 0.5]], "relaxed_in": "r²SCAN", "starting_structure": "a calculated one from the Open Quantum Materials Database"}, "values": {"sites": {"Au": {"isomer_shift_mm_per_s": null, "quadrupole_splitting_mm_per_s": 0.14, "Vzz_1e21_V_per_m2": 1.28, "asymmetry": 0, "Vzz_axis": "along c"}}}, "ground_state": {"method": "r²SCAN", "program": "dft", "energy_above_hull_meV_per_atom": 35, "magnetic_order": "none"}, "notes_on_the_results": {"notes": ["The parameters are for atoms at rest. Velocities are for the γ ray of 77.3 keV. The splitting has the sign of eQVzz, for the ground level's tabulated quadrupole moment Q of +547 mb (Stone, IAEA, INDC(NDS)-0833, 2021).", "At Au the isomer shift comes out as +6.72 mm/s.", "At Au, a coarser mesh of k-points changes the quadrupole splitting by 0.03 mm/s.", "By Löwdin's projections in the DFT code, Au's d orbitals hold 9.71 electrons, and dxy + dx²−y² − (dxz + dyz)/2 − dz² is 0.00, with z along the axis of Vzz. These counts move charge from anions to cations, so they compare only between sites with like neighbours, and to about 0.03 electron. A positive imbalance makes Vzz more positive, but uneven p orbitals, which aren't counted, often outweigh it.", "The isomer shift is against a source in Pt, from the density at the nucleus by a straight line that is fitted to the measured shifts of 12 sites. It misses those by nearly a fifth of their range, so the shift isn't given as a value.", "The remaining notes are on the crystal's structure and ground state.", "The crystal lies 35 meV per atom above another structure of this formula, one from Alexandria in space group P2_1/m."]}, "run_times": {"this_property": ["r²SCAN single point with electric field gradients (4 atoms, 10,648 k-points): 6.0 min on 4 vCPUs (Intel Xeon).", "r²SCAN single point with electric field gradients on a coarser k-mesh as a check (4 atoms, 4,096 k-points): 1.7 min on 4 vCPUs (Intel Xeon).", "r²SCAN single point (4 atoms, 2,366 k-points): 27 s on 4 vCPUs (Intel Xeon).", "Together these used 32 vCPU-minutes."]}}